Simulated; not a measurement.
{"formula": "K2MnBr6", "space_group": "P2_1/c", "property": "effective masses", "method": {"name": "r²SCAN+U+rVV10 without spin–orbit coupling or phonons, as the bare bands' conductivity masses, averaged over each edge's carriers at 300 K", "program": "The DFT code and BoltzTraP2 26.3.1", "known_error": "We have no test on magnets, whose masses depend strongly on the functional and the U."}, "notes": ["A carrier's mass is the harmonic mean over directions.", "The distance to the next band is the least at one k-point, among the states within 0.1 eV of the edge.", "A density-of-states mass is that of one band with both spins which would hold as many carriers.", "The moments are held in their order, which a real crystal may have lost at 300 K. Another order, even of nearly the same energy, can halve or double a heavy mass.", "These masses can depend strongly on the U, and with the same U two codes differed by a quarter in one of our tests. Real carriers in such a crystal may hop as small polarons, which are left out.", "Coordinates of k are in the reciprocal axes of the conventional cell.", "The remaining notes are on the crystal's structure and ground state.", "In our tests on five chlorides and bromides, the gap in r²SCAN with a U was up to 1.5 eV too narrow.", "r²SCAN+U+rVV10 can choose the wrong magnetic order, or give one to a crystal that really has none."], "caution": "Some of these results are doubtful; see the notes after them.", "structure": {"cell": {"a": 7.072, "b": 7.08, "c": 12.717, "beta": 124.42}, "sites": [["K", "4e", 0.239, 0.0262, 0.7505], ["Mn", "2a", 0, 0, 0], ["Br", "4e", 0.1995, 0.2195, 0.4911], ["Br", "4e", 0.2644, 0.7088, 0.4846], ["Br", "4e", 0.2652, 0.5069, 0.7361]], "relaxed_in": "r²SCAN+U+rVV10 (U = 1.7 eV on Mn)", "starting_structure": "a guess, made by putting other elements into another crystal's structure, and relaxing or resizing it with learned potentials"}, "values": {"electron_mass_mₑ": 0.64, "electron_masses_by_direction_mₑ": {"at 7° from the normal to the bc plane": 0.62, "along b": 0.63, "at 7° from c": 0.67}, "electron_density_of_states_mass_mₑ": 0.62, "effective_density_of_conduction_states_at_300_K_per_cm3": 1.2e+19, "conduction_bottom_at": "zone-boundary point k = (0.5, 0.5, −0.5)", "distance_to_the_next_conduction_band_of_its_spin_eV": 0.0, "distance_to_the_conduction_bottom_of_the_other_spin_eV": 2.6, "hole_mass_mₑ": 1.8, "hole_masses_by_direction_mₑ": {"at 2° from the normal to the ab plane": 1.1, "at 2° from a": 2.5, "along b": 2.6}, "hole_density_of_states_mass_mₑ": 3.1, "effective_density_of_valence_states_at_300_K_per_cm3": 1.4e+20, "valence_top_at": "Γ", "distance_to_the_next_valence_band_of_its_spin_eV": 0.0, "distance_to_the_valence_top_of_the_other_spin_eV": 0.03}, "ground_state": {"method": "r²SCAN+U+rVV10", "program": "dft", "energy_above_hull_meV_per_atom": 45, "magnetic_order": "ferromagnetic"}, "notes_on_the_results": {"notes": ["Two bands of one spin meet at the conduction bottom, to within 5 meV.", "The gap of these bands, 0.23 eV, is well under HSE06's, 0.85, but HSE06 can overstate the gaps of such compounds, so either may be the nearer.", "The real crystal may be a metal, without these band edges."]}, "run_times": {"this_property": ["r²SCAN+U+rVV10 single point with band energies, 6 runs (18 atoms, 96 k-points, spin-polarised): from 23 s (bands at 33 k-points) to 85 s (bands at 320 k-points) on 16 vCPUs, summing to 5.8 min.", "BoltzTraP2, band interpolation and Boltzmann transport (18 atoms, 22 bands, 540 irreducible k-points): 20 s on 4 vCPUs (AMD EPYC).", "Together these used 95 vCPU-minutes."]}}